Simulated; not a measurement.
{"formula": "K2CaZn2O4", "space_group": "C2/m", "property": "Bader charges", "method": {"name": "r²SCAN, with Bader's analysis of the density", "program": "our DFT code", "known_error": "In our tests on over 100 crystals, our DFT code's and VASP's mean charges of an element differed by 0.01 e in the median, and by about 0.3 e at most, in perchlorates, where our DFT code's match a calculation with all the electrons."}, "notes": ["Sites are numbered by element in the order of the structure's list, and are given only where an element's atoms differ by 0.05 e or more.", "A Bader charge is not an oxidation state: in a salt it's usually smaller, and in an alloy it also counts how the atoms share the space.", "Our own script averages the atoms' charges, and gives any maximum of the density on a bond between two like atoms of a non-metal or metalloid to those atoms.", "The remaining notes are on the crystal's structure and ground state.", "The gap of an oxide of Zn, Cd, In or tetravalent Sn in r²SCAN is often half the real one."], "values": {"mean_charges_e": {"K": 0.83, "Ca": 1.53, "Zn": 1.15, "O": -1.37}, "charges_of_unlike_sites_e": {"O1": -1.34, "O2": -1.4}, "mean_basin_volumes_Å3": {"K": 19.6, "Ca": 11.5, "Zn": 10.7, "O": 16.5}}, "structure": {"cell": {"a": 13.278, "b": 3.435, "c": 6.432, "beta": 109.99}, "sites": [["K", "4i", 0.1219, 0, 0.5283], ["Ca", "2a", 0, 0, 0], ["Zn", "4i", 0.3293, 0, 0.0247], ["O", "4i", 0.2061, 0, 0.1505], ["O", "4i", 0.4732, 0, 0.2208]], "relaxed_in": "r²SCAN", "starting_structure": "a calculated one from the Alexandria database"}, "ground_state": {"method": "r²SCAN", "program": "our DFT code", "energy_above_hull_meV_per_atom": 49, "magnetic_order": "none"}, "run_times": {"this_property": ["Our DFT code, r²SCAN single point with Bader charges (9 atoms, 288 k-points): 20 s on 4 vCPUs (Intel Xeon)."]}}